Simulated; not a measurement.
{"formula": "Rh3ZnB", "space_group": "P6_3/mmc", "property": "relaxed structure and formation energy", "method": {"name": "r²SCAN", "program": "dft", "known_error": "On alloys and other crystals with few anions or none in our tests, it missed measured formation enthalpies by 0.05 eV per atom and volumes by 1.5% on average. Its competing phases and elements may have used any of our builds. Put on one zero, their energies agreed within 0.13 meV per atom in nine of ten, but about one magnetic run in fifty ended in another state."}, "notes": ["A learned potential took the relaxation's first steps, and DFT finished it. No distortion of lower symmetry was looked for, except any that an order of spins or orbitals brings, so the crystal may be unstable against one.", "The hull is built from a list of measured and predicted phases of these elements, in the same method. Most of those were relaxed by a learned potential and then loosely by DFT, which in a few left the potential's cell as it was.", "In our tests the cohesive energies of 22 transition metals missed by 0.4 eV per atom on average, and a compound carries its elements' errors in proportion.", "The states at the Fermi level are averaged over about 0.1 eV.", "The formation energy is relative to fcc Rh, hcp Zn and α-rhombohedral B.", "Our list of phases has no other structure of this formula, so none was compared.", "This is the lowest state found from seven collinear starts."], "structure": {"cell": {"a": 5.585, "c": 4.723}, "sites": [["Rh", "6h", 0.8258, 0.6516, 0.25], ["Zn", "2c", "1/3", "2/3", 0.25], ["B", "2a", 0, 0, 0]], "relaxed_in": "r²SCAN", "before_relaxation": {"source": "a calculated one from the Alexandria database", "space_group": "P6_3/mmc", "cell": {"a": 5.646, "c": 4.772}, "sites": [["Rh", "6h", 0.8261, 0.6522, 0.25], ["Zn", "2c", "1/3", "2/3", 0.25], ["B", "2a", 0, 0, 0]]}}, "values": {"formation_energy_eV_per_atom": -0.269, "energy_above_hull_meV_per_atom": 115, "cohesive_energy_eV_per_atom": 5.07, "band_gap_eV": 0.0, "states_at_fermi_level_per_eV_per_atom": 0.96, "unenhanced_sommerfeld_coefficient_mJ_per_K2_per_mol_of_atoms": 2.26, "density_g_per_cm3": 10.02, "volume_Å3_per_atom": 12.76, "magnetic_order": "none", "dimensions_of_bonding": 3, "is_polar": false, "nearest_neighbours_Å": {"Rh–B": 2.06, "Rh–Zn": 2.79}, "neighbours": {"Rh": "2 B at 2.06 Å (70° apart), 8 Rh (2 at 2.67, 4 at 2.90 and 2 at 2.92 Å) and 4 Zn (2 at 2.79 and 2 at 2.82 Å)", "Zn": "12 Rh (6 at 2.79 and 6 at 2.82 Å) [anticuboctahedron]", "B": "6 Rh at 2.06 Å [BRh₆ octahedron]"}, "shortest_distances_of_other_pairs_Å": {"Zn–Zn": 4.0}, "lowest_mixture_of_other_formulas": [{"formula": "Rh2ZnB", "space_group": "Cmcm", "share_of_atoms": 0.8, "formation_energy_eV_per_atom": -0.48, "structure_is_from": "OQMD"}, {"formula": "Rh", "share_of_atoms": 0.2}], "energy_above_that_mixture_meV_per_atom": 115}, "run_times": {"relaxation_and_ground_state": ["The learned potential PET-MAD, first guess at the structure, which DFT may not use (10 atoms): 9 s on 4 vCPUs (AMD EPYC).", "r²SCAN single point, 12 runs (10 atoms): from 9 s (80 k-points, spin-polarised) to 47 s (392 k-points, spin-polarised, light settings) on 4 vCPUs (Intel Xeon), summing to 4.4 min.", "r²SCAN single point, 2 runs (20 atoms, 192 k-points, spin-polarised, light settings): 14 to 21 s each on 16 vCPUs (Intel Xeon).", "r²SCAN relaxation (10 atoms, 392 k-points, 6 steps): 21 s on 4 vCPUs (Intel Xeon).", "r²SCAN relaxation (10 atoms, 891 k-points, 6 steps): 12 s on 16 vCPUs (Intel Xeon).", "r²SCAN single point with band energies (10 atoms, 441 k-points, bands at 152 k-points): 7 s on 16 vCPUs (Intel Xeon).", "Together these used 34 vCPU-minutes."]}}